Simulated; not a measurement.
{"formula": "Y2W3O12", "space_group": "Pbcn", "property": "effective masses", "method": {"name": "r²SCAN without spin–orbit coupling or phonons, as the bare bands' conductivity masses, averaged over each edge's carriers at 300 K", "program": "The DFT code and BoltzTraP2 26.3.1", "known_error": "We have no test on bands as narrow as its holes', whose masses depend strongly on the functional, and whose real carriers often hop as small polarons, while in our tests the electrons' masses of 12 semiconductors were 8% off HSE06's."}, "notes": ["A carrier's mass is the harmonic mean over directions.", "The distance to the next band is the least at one k-point, among the states within 0.1 eV of the edge.", "Coordinates of k are in the reciprocal axes of the conventional cell.", "The remaining notes are on the crystal's structure and ground state.", "A real form can lie above another if it is made at high pressure or temperature. DFT can also misrank two forms, as r²SCAN puts rutile above anatase, and hcp Co above bcc.", "In a wide-gap oxide of Ti, V, Nb, Ta, Mo or W, the gap in r²SCAN is typically 0 to 15% below the measured edge of absorption, by our tests."], "caution": "The crystal's structure or ground state is in some doubt; see the notes after the results.", "structure": {"cell": {"a": 14.05, "b": 10.05, "c": 10.158}, "sites": [["Y", "8d", 0.1179, 0.2508, 0.032], ["W", "4c", 0, 0.5256, 0.25], ["W", "8d", 0.143, 0.1085, 0.3844], ["O", "8d", 0.0329, 0.1802, 0.431], ["O", "8d", 0.0616, 0.3727, 0.8646], ["O", "8d", 0.0831, 0.4232, 0.1662], ["O", "8d", 0.139, 0.0658, 0.9121], ["O", "8d", 0.1627, 0.1394, 0.2145], ["O", "8d", 0.236, 0.18, 0.4794]], "relaxed_in": "r²SCAN", "starting_structure": "a calculated one from the Materials Project"}, "values": {"electron_mass_mₑ": 1.7, "electron_masses_by_direction_mₑ": {"along b": 1.1, "along c": 1.2, "along a": 15}, "electron_density_of_states_mass_mₑ": 3.1, "effective_density_of_conduction_states_at_300_K_per_cm3": 1.4e+20, "conduction_bottom_at": "zone-boundary point k = (0, 0.5, 0)", "distance_to_the_next_conduction_band_eV": 0.0, "hole_mass_mₑ": 11, "hole_masses_by_direction_mₑ": {"along c": 7.9, "along b": 11, "along a": 15}, "hole_density_of_states_mass_mₑ": 11, "effective_density_of_valence_states_at_300_K_per_cm3": 8.7e+20, "valence_top_at": "Γ", "distance_to_the_next_valence_band_eV": 0.0}, "ground_state": {"method": "r²SCAN", "program": "dft", "energy_above_hull_meV_per_atom": 17, "magnetic_order": "none"}, "notes_on_the_results": {"notes": ["Two bands meet at the conduction bottom.", "Two bands meet at the valence top.", "The remaining notes are on the crystal's structure and ground state.", "The crystal lies 17 meV per atom above another structure of this formula, one built by analogy in space group C2/c."]}, "run_times": {"this_property": ["r²SCAN single point with band energies, 8 runs (68 atoms, 8 k-points): from 14 s (bands at 1 k-point) to 4.1 min (bands at 247 k-points) on 16 vCPUs (AMD EPYC), summing to 18 min.", "BoltzTraP2, band interpolation and Boltzmann transport (68 atoms, 40 bands, 313 irreducible k-points): 5 s on 4 vCPUs (AMD EPYC).", "Together these used 4.8 vCPU-hours."]}}